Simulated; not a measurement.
{"formula": "K4ZnAs2", "space_group": "R-3m", "property": "Seebeck coefficient against doping and temperature", "of": {"carriers": "electrons"}, "method": {"name": "Boltzmann equation at a constant relaxation time, on HSE06's bands with spin–orbit coupling, as our own script fitted them to its levels and r²SCAN's", "program": "The DFT code and BoltzTraP2 26.3.1", "known_error": "In our only tests with gaps over 1 eV in r²SCAN, on three oxides and TiCoSb, whose gaps reach 2.2 eV, it fell short of all 14 measured coefficients, typically by a third. Our checks add no k-points between the lines that a note describes, so a value can occasionally be off by several times what they show, above all where many bands cross near an edge, as in a supercell."}, "notes": ["Each mass is that of one parabolic band with as many electrons and the same conductivity or Seebeck coefficient.", "The values without an axis are for grains of all orientations side by side.", "While one sign of carrier conducts, the coefficient depends on how the relaxation time changes with energy, and not on its length. The second set of values has scattering in proportion to the density of states, which in doped crystals missed measurements by more, nearly always falling short, and sometimes had the wrong sign.", "The highest power factor is sought among the dopings of 10¹⁷ to 10²¹ per cm³ that give the coefficient the carriers' own sign, and leave the Fermi level within 0.5 eV of the gap.", "Doping only moves the Fermi level in the static crystal's bands, which is crude at 10²¹ per cm³. Phonon drag and polarons are left out, and whether the crystal can be so doped or so heated isn't calculated.", "The remaining notes are on the crystal's structure and ground state.", "The gap in r²SCAN+rVV10 is typically 20 to 30% too narrow, by our tests."], "caution": "Some of these results are doubtful; see the notes after them.", "values": {"net_doping_per_cm3": [1e+18, 1e+19, 1e+20, 1e+21], "seebeck_coefficient_microvolt_per_K": {"300 K": [-320, -141, -37, null], "600 K": [-410, -219, -73, null], "900 K": [-464, -270, -106, null]}, "seebeck_coefficient_with_scattering_by_density_of_states_microvolt_per_K": {"300 K": [-274, -104, -19, null], "600 K": [-360, -173, -40, null], "900 K": [-411, -219, -63, null]}, "seebeck_coefficient_by_axis_microvolt_per_K": {"a": {"300 K": [-319, -140, -37, null], "600 K": [-409, -218, -73, null], "900 K": [-463, -269, -105, null]}, "c": {"300 K": [-320, -141, -38, null], "600 K": [-410, -219, -74, null], "900 K": [-465, -271, -107, null]}}, "conductivity_over_relaxation_time_1e18_per_ohm_m_s": {"300 K": [0.11, 1.0, 9.2, null], "600 K": [0.1, 1.0, 9.1, null], "900 K": [0.098, 0.97, 8.8, null]}, "conductivity_over_relaxation_time_by_axis_1e18_per_ohm_m_s": {"a": {"300 K": [0.1, 1.0, 8.9, null], "600 K": [0.099, 0.97, 8.7, null], "900 K": [0.094, 0.93, 8.5, null]}, "c": {"300 K": [0.11, 1.1, 10, null], "600 K": [0.11, 1.1, 9.9, null], "900 K": [0.11, 1.1, 9.6, null]}}, "undoped_seebeck_coefficient_microvolt_per_K": {"900 K": -705}, "undoped_seebeck_coefficient_with_scattering_by_density_of_states_microvolt_per_K": {"900 K": -727}, "undoped_seebeck_coefficient_by_axis_microvolt_per_K": {"a": {"900 K": -670}, "c": {"900 K": -770}}, "undoped_conductivity_over_relaxation_time_1e18_per_ohm_m_s": {"900 K": 0.0026}, "undoped_conductivity_over_relaxation_time_by_axis_1e18_per_ohm_m_s": {"a": {"900 K": 0.0025}, "c": {"900 K": 0.0027}}, "undoped_carriers_of_each_sign_per_cm3": {"900 K": 2.5e+16}, "fermi_level_above_the_conduction_band_bottom_eV": {"300 K": [-0.03, 0.05, 0.28, null], "600 K": [-0.11, 0.02, 0.27, null], "900 K": [-0.22, -0.03, 0.26, null]}, "conductivity_mass_in_electron_masses": {"300 K": [0.26, 0.27, 0.3, null], "600 K": [0.27, 0.28, 0.31, null], "900 K": [0.29, 0.29, 0.32, null]}, "seebeck_mass_in_electron_masses": {"300 K": [0.26, 0.26, 0.27, null], "600 K": [0.26, 0.26, 0.27, null], "900 K": [0.26, 0.27, 0.28, null]}, "highest_power_factor_over_relaxation_time_1e10_W_per_m_K2_s": {"300 K": 2.1, "600 K": 5.7, "900 K": 10}, "doping_at_that_power_factor_per_cm3": {"300 K": 1e+19, "600 K": 3e+19, "900 K": 6e+19}, "seebeck_coefficient_at_that_power_factor_microvolt_per_K": {"300 K": -131, "600 K": -136, "900 K": -135}, "gap_of_these_bands_eV": 1.41}, "structure": {"cell": {"a": 5.69, "c": 26.706}, "sites": [["K", "6c", 0, 0, 0.2085], ["K", "6c", 0, 0, 0.3829], ["Zn", "3a", 0, 0, 0], ["As", "6c", 0, 0, 0.0854]], "relaxed_in": "r²SCAN+rVV10", "starting_structure": "a measured one from the Crystallography Open Database"}, "ground_state": {"method": "r²SCAN+rVV10", "program": "dft", "energy_above_hull_meV_per_atom": 0, "magnetic_order": "none"}, "notes_on_the_results": {"notes": ["The bands are r²SCAN's, corrected by a fit to HSE06's own levels at 39 k-points. Near the edges the fit misses a point that is left out of it by about 1 meV, on average.", "The bands have a gap of 1.41 eV, against a gap of 1.17 eV in r²SCAN with spin–orbit coupling.", "Within 0.3 eV of their bottom, the conduction bands have minima at Γ (one valley).", "The sums count the calculated bands' states within 1.2 eV of the band edges, with BoltzTraP2's limit on the Fermi function's argument (fd._FD_XMAX) set to 60. For the second set, our script finds the mean squared velocity at each energy in bins of 0.005 meV, on up to eight randomly shifted k-meshes.", "BoltzTraP2 interpolated the bands from 271 k-points that symmetry leaves distinct, and misses further points near the edges by about 1 meV. The crystal's lattice planes lie up to 8.9 Å apart, so each k-point near a band edge was put on a line of 16 across the zone, at right angles to those planes. As a check, the sums were repeated with lines of half as many, and with a Fourier series that is smoother from one line to the next, each time with other random shifts. That changes the given tables of Seebeck coefficients and conductivities by 1% or less, with a coefficient's size taken as at least 86 μV/K and at most 500.", "The undoped values hang on the gap, and the coefficient above all on the assumption that electrons and holes have the same relaxation time. At 900 K they hold only for a perfect crystal, since a real one's defects can outnumber so few carriers. At 300 and 600 K so few carriers cross the gap that they aren't given.", "A null Seebeck coefficient at one doping is where the Fermi level would lie over 0.5 eV beyond the gap, which wasn't calculated."]}, "run_times": {"this_property": ["r²SCAN single point, 2 runs (7 atoms): 5 s (32 k-points) and 8 s (196 k-points) on 4 vCPUs (AMD EPYC).", "r²SCAN single point with band energies, 3 runs (7 atoms, 32 k-points): from 6 s (bands at 12 k-points) to 10 s (bands at 47 k-points) on 4 vCPUs (AMD EPYC), summing to 23 s.", "r²SCAN+SOC single point with band energies, 3 runs (7 atoms, 32 k-points): from 8 s (bands at 22 k-points) to 20 s (bands at 77 k-points) on 16 vCPUs, summing to 41 s.", "r²SCAN+SOC single point with band energies, 2 runs (7 atoms, 32 k-points): 13 s (bands at 4 k-points) and 14 s (bands at 5 k-points) on 4 vCPUs (AMD EPYC).", "Gaussian-process model of a hybrid's correction to the bands, 3 runs: 1 to 2 s each on 4 vCPUs (AMD EPYC), summing to 4 s.", "HSE06+SOC single point with band energies, 2 runs (7 atoms, 25 k-points, light settings): 75 s (bands at 15 k-points) and 2.9 min (bands at 19 k-points) on 16 vCPUs (AMD EPYC).", "r²SCAN+SOC single point with band energies (7 atoms, 32 k-points, bands at 178 k-points): 25 s on 16 vCPUs (Intel Xeon).", "BoltzTraP2, band interpolation and Boltzmann transport, 3 runs (7 atoms, 6 bands): from 7 s (271 irreducible k-points) to 9 s (179 irreducible k-points) on 4 vCPUs (AMD EPYC), summing to 23 s.", "BoltzTraP2, band interpolation and search for valleys (7 atoms, 6 bands, 99 irreducible k-points): 2 s on 4 vCPUs (AMD EPYC).", "Together these used 90 vCPU-minutes."]}}